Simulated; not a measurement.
{"formula": "K2PbCrCl6", "space_group": "P-1", "property": "effective masses", "method": {"name": "r²SCAN+U+rVV10 without spin–orbit coupling or phonons, as the bare bands' conductivity masses, averaged over each edge's carriers at 300 K", "program": "The DFT code and BoltzTraP2 26.3.1"}, "notes": ["A carrier's mass is the harmonic mean over directions.", "The distance to the next band is the least at one k-point, among the states within 0.1 eV of the edge.", "Spin–orbit coupling on its heavy atoms can change the masses markedly.", "The moments are held in their order, which a real crystal may have lost at 300 K. Another order, even of nearly the same energy, can halve or double a heavy mass.", "Values are capped at 50 mₑ. A heavier mass is only rough, and the interpolation's noise can make it far too light.", "These masses can depend strongly on the U, and with the same U two codes differed by a quarter in one of our tests. Real carriers in such a crystal may hop as small polarons, which are left out.", "The remaining notes are on the crystal's structure and ground state.", "In our tests on five chlorides and bromides, the gap in r²SCAN with a U was up to 1.5 eV too narrow.", "r²SCAN+U+rVV10 can choose the wrong magnetic order, or give one to a crystal that really has none.", "With a U, an order of the d orbitals can distort a crystal far more than it really does."], "caution": "Some of these results are doubtful; see the notes after them.", "structure": {"cell": {"a": 6.902, "b": 7.317, "c": 7.406, "alpha": 119.15, "beta": 116.66, "gamma": 90.93}, "sites": [["K", "2i", 0.248, 0.7268, 0.4875], ["Pb", "1a", 0, 0, 0], ["Cr", "1e", 0.5, 0.5, 0], ["Cl", "2i", 0.1807, 0.3363, 0.9769], ["Cl", "2i", 0.2401, 0.3068, 0.5086], ["Cl", "2i", 0.377, 0.8247, 0.0651]], "relaxed_in": "r²SCAN+U+rVV10 (U = 1 eV on Cr)", "starting_structure": "a calculated one from the Alexandria database"}, "values": {"electron_mass_mₑ": 6.0, "electron_masses_by_direction_mₑ": {"along b": 2.3, "at 2° from a": 15, "normal to the ab plane": "over 50"}, "electron_density_of_states_mass_mₑ": 6.7, "effective_density_of_conduction_states_at_300_K_per_cm3": 4.4e+20, "distance_to_the_next_conduction_band_of_its_spin_eV": 1.29, "hole_mass_mₑ": 4.1, "hole_masses_by_direction_mₑ": {"at 19° from [101]": 2.1, "at 11° from b": 4.3, "at 16° from [10−1]": "over 50"}, "hole_density_of_states_mass_mₑ": 4.0, "effective_density_of_valence_states_at_300_K_per_cm3": 2e+20, "distance_to_the_next_valence_band_of_its_spin_eV": 1.06}, "ground_state": {"method": "r²SCAN+U+rVV10", "program": "dft", "energy_above_hull_meV_per_atom": 51, "magnetic_order": "antiferromagnetic"}, "notes_on_the_results": {"notes": ["Electrons: 2.33 mₑ along b, 14.9 at 2° from a and 350 normal to the ab plane, with a harmonic mean of 6.02. Their density-of-states mass, with all bands and valleys, is 6.75 mₑ. At the edge's own wavevector, the next band of its spin lies 1.36 eV higher. Among the states within 0.1 eV of the edge, that vertical distance falls to about 1.29 eV.", "Holes: 2.08 mₑ at 19° from [101], 4.35 at 11° from b and 70 at 16° from [10−1], with a harmonic mean of 4.14. Their density-of-states mass, with all bands and valleys, is 4.02 mₑ. At the edge's own wavevector, the next band of its spin lies 1.15 eV lower. Among the states within 0.1 eV of the edge, that vertical distance falls to about 1.06 eV.", "The gap of these bands, 1.32 eV, is well under HSE06's, 2.78, but HSE06 can overstate the gaps of such compounds, so either may be the nearer.", "The magnetic cell is twice as large as the crystal's primitive cell. That folds the bands, so the next band can be the same one, brought from another wavevector.", "The remaining notes are on the crystal's structure and ground state.", "The crystal's relaxation began in space group R-3 with 10 atoms in the primitive cell, and didn't keep that symmetry."], "on_the_method": {"known_error": "We have no test on magnets or on bands as narrow as its electrons' and holes', whose masses depend strongly on the functional and the U, and whose real carriers often hop as small polarons."}}, "run_times": {"this_property": ["r²SCAN+U+rVV10 single point with band energies, 5 runs (20 atoms, 75 k-points, spin-polarised): from 50 s (bands at 45 k-points) to 3.3 min (bands at 320 k-points) on 16 vCPUs (Intel Xeon), summing to 9.8 min.", "BoltzTraP2, band interpolation and Boltzmann transport (20 atoms, 4 bands, 360 irreducible k-points): 4 s on 4 vCPUs (AMD EPYC).", "Together these used 2.6 vCPU-hours."]}}